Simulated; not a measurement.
{"formula": "CaMg3", "space_group": "Cmcm", "property": "Bader charges", "method": {"name": "r²SCAN, with Bader's analysis of the density", "program": "our DFT code", "known_error": "In our tests on over 100 crystals, our DFT code's and VASP's mean charges of an element differed by 0.01 e in the median, and by about 0.3 e at most, in perchlorates, where our DFT code's match a calculation with all the electrons."}, "notes": ["A Bader charge is not an oxidation state: in a salt it's usually smaller, and in an alloy it also counts how the atoms share the space.", "Our own script averages the atoms' charges, and gives any maximum of the density on a bond between two like atoms of a non-metal or metalloid to those atoms.", "Electrons between the atoms, as in an electride, count as an atom's unless the density has a maximum there.", "The remaining notes are on the crystal's structure and ground state.", "The crystal's structure is within 0.1 Å of space group P6_3/mmc."], "caution": "The crystal's structure or ground state is in some doubt; see the notes after the results.", "values": {"mean_charges_e": {"Ca": 1.22, "Mg": -0.41}, "mean_basin_volumes_Å3": {"Ca": 17.0, "Mg": 30.1}}, "structure": {"cell": {"a": 6.82, "b": 11.881, "c": 5.302}, "sites": [["Ca", "4c", 0, 0.1677, 0.25], ["Mg", "4c", 0, 0.6579, 0.25], ["Mg", "8g", 0.238, 0.4214, 0.25]], "relaxed_in": "r²SCAN", "starting_structure": "a calculated one from the Alexandria database"}, "ground_state": {"method": "r²SCAN", "program": "our DFT code", "energy_above_hull_meV_per_atom": 53, "magnetic_order": "none"}, "notes_on_the_results": {"notes": ["The remaining notes are on the crystal's structure and ground state.", "Another structure of this formula, one from the Materials Project in space group Fm-3m, lies 8 meV per atom below the crystal."]}, "run_times": {"this_property": ["Our DFT code, r²SCAN single point with Bader charges (8 atoms, 420 k-points): 14 s on 4 vCPUs (AMD EPYC)."]}}